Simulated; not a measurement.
{"formula": "Ca2SnO4", "space_group": "Pccn", "property": "spin–orbit splittings at the band edges", "method": {"name": "r²SCAN with spin–orbit coupling", "program": "dft", "known_error": "In our tests on 11 semiconductors with no atom heavier than tellurium, r²SCAN's split-off energies were typically 5% under the measured ones (in Carrier and Wei, arXiv:cond-mat/0403409), while its gaps are usually too narrow, and its spin splittings have had only one test against measurement (Sakano et al., arXiv:1205.3005)."}, "notes": ["The bands, and so the gap, were made self-consistent with spin–orbit coupling, with no atom moved.", "The crystal has an inversion, which with time reversal keeps every level twofold, so no band's spins are split.", "Coordinates of k are in the reciprocal axes of the conventional cell.", "The remaining notes are on the crystal's structure and ground state.", "The gap in r²SCAN is typically 20 to 30% too narrow, by our tests."], "structure": {"cell": {"a": 5.702, "b": 5.728, "c": 11.631}, "sites": [["Ca", "8e", 0.0282, 0.0189, 0.3499], ["Sn", "4a", 0, 0, 0], ["O", "4c", 0.25, 0.25, 0.0458], ["O", "4d", 0.25, 0.75, 0.4855], ["O", "8e", 0.0504, 0.0766, 0.8307]], "relaxed_in": "r²SCAN", "starting_structure": "a guess, made by putting other elements into another crystal's structure, and relaxing or resizing it with learned potentials"}, "values": {"r²SCAN_gap_without_the_coupling_eV": 3.8, "r²SCAN_gap_with_the_coupling_eV": 3.8, "valence_top_at": "near k = (0, 0.29, 0)", "conduction_bottom_at": "Γ", "valence_spin_splitting_meV": 0, "valence_spin_splitting_coefficient_α_eV_Å": 0, "conduction_spin_splitting_meV": 0, "conduction_spin_splitting_coefficient_α_eV_Å": 0}, "measured": ["Measured on Ca2SnO4 (Pbam): band gap 5.05 eV."], "ground_state": {"method": "r²SCAN", "program": "dft", "energy_above_hull_meV_per_atom": 74, "magnetic_order": "none"}, "notes_on_the_results": {"notes": ["Without the coupling, neither edge is a threefold level that lies clear of the other bands, so no split-off energy is given.", "The remaining notes are on the crystal's structure and ground state.", "The crystal lies 74 meV per atom above another structure of this formula, a measured one (COD 1529022) in space group Pbam."]}, "run_times": {"this_property": ["r²SCAN+SOC single point with band energies (28 atoms, 24 k-points, with a search for the band edges over many further k-points): 17 s on 16 vCPUs (AMD EPYC)."]}}